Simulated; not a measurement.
{"formula": "Fe2ZnGa", "space_group": "P4/mmm", "property": "orbital make-up of the electronic states", "method": {"name": "r²SCAN, with Löwdin's projections of the states", "program": "our DFT code", "known_error": "In our tests on 61 crystals, our DFT code and VASP agreed within 0.05 eV on a centre and 1 point on a share nine times in ten, but another choice of orbitals often changes a share by 10 to 60% of itself, and typically moves a centre by 0.1 eV, or by 0.3 for an early metal's d and 0.7 for a metal's p."}, "notes": ["Our DFT code projects the states on free atoms' orbitals, made orthogonal by Löwdin's method, and our own script averages over energy, so counts and shares are approximate.", "A shell's centre is the mean energy of the middle 80% of its filled states, over all its element's atoms, and its marks are the means around their 10% and 90% points. Its count includes its share of the bonds, so a formally empty shell has one too.", "In our tests against measurement (in arXiv:1505.05245 and arXiv:2007.11150), r²SCAN put the d states of Zn and Cd 1.6 to 3.2 eV too high.", "Energies are from the Fermi level, and states are counted down to −12 eV, or −17 for Zn 3d, Ga 4s and Ga 4p. A shell may have gaps between its marks, so its centre is a mean and needn't be a level. Weight in a distant band can pull a mark far out, and the centre too.", "Densities of states are of both spins, and are converged to about 5%, except beside narrow peaks and in dips. Those at the Fermi level are averaged over about 0.1 eV, so beside a steep edge they take in its tail.", "The rest of the states lies in shells that aren't named, such as most elements' outer s, or in no orbital, as between the atoms. Most metals' empty p shells aren't projected on, so their neighbours' counts and shares take in part of that weight.", "The remaining notes are on the crystal's structure and ground state.", "r²SCAN puts the magnetic metals Cr, Fe and Co too low in energy beside many of their compounds, so one that has been made can seem unstable, most of all where that element is among its competing phases.", "r²SCAN can give a metal moments that are too large, or that the real one lacks, and can choose the wrong order."], "structure": {"cell": {"a": 3.666, "c": 3.802}, "sites": [["Fe", "2e", 0, 0.5, 0.5], ["Zn", "1a", 0, 0, 0], ["Ga", "1c", 0.5, 0.5, 0]], "relaxed_in": "r²SCAN", "starting_structure": "a guess, made by putting other elements into a known structure and scaling its cell"}, "values": {"filled_shells": {"Fe 3d": {"electrons_per_atom": 6.8, "centre_eV": -2.67, "lower_mark_eV": -4.5, "upper_mark_eV": -0.8}, "Zn 3d": {"electrons_per_atom": 9.9, "centre_eV": -7.65, "lower_mark_eV": -7.9, "upper_mark_eV": -7.1}, "Ga 4s": {"electrons_per_atom": 1.4, "centre_eV": -7.38, "lower_mark_eV": -10.1, "upper_mark_eV": -2.9}, "Ga 4p": {"electrons_per_atom": 3.0, "centre_eV": -3.85, "lower_mark_eV": -7.9, "upper_mark_eV": -0.7}}, "states_at_the_fermi_level_per_eV_per_atom": 0.52, "mean_states_per_eV_per_atom_in_ranges_from_the_fermi_level": {"−1.5 to 0 eV": 0.69, "−0.3 to 0 eV": 0.65, "0 to 0.3 eV": 0.38, "0 to 1.5 eV": 0.49}, "shares_at_the_fermi_level_percent": {"Fe 3d": 70, "Ga 4p": 15, "Ga 4s": 2, "Zn 3d": 1, "the rest": 12}, "states_at_the_fermi_level_per_eV_per_atom_of_its_element": {"Fe 3d": 0.72, "Zn 3d": 0.017, "Ga 4s": 0.037, "Ga 4p": 0.32}}, "ground_state": {"method": "r²SCAN", "program": "our DFT code", "energy_above_hull_meV_per_atom": 22, "magnetic_order": "antiferromagnetic"}, "notes_on_the_results": {"notes": ["Within 1.5 eV of the Fermi level the density of states, per eV and atom and averaged over about 0.1 eV, is highest (0.98) at the upper end of that range. Within 1.5 eV of the Fermi level it is lowest (0.25) at +0.60 eV."]}, "run_times": {"this_property": ["Our DFT code, r²SCAN single point with density of states (8 atoms, 500 k-points, 2,916-point k-mesh for the density of states, spin-polarised): 20 s on 16 vCPUs (AMD EPYC)."]}}